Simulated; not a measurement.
{"formula": "Rh5In4Ga", "space_group": "P4/mmm", "property": "optical response and colour of a metal", "method": {"name": "r²SCAN", "program": "dft", "known_error": "In our tests on 21 metals, its reflectance near 633 nm missed the measured one by 4 percentage points in the median, but by 19 to 28 in copper, TiN and AuAl₂, and in an earlier test by 38 in VN."}, "notes": ["The spectrum is that of independent particles, without local fields or spin–orbit coupling. The free electrons' damping isn't calculated, but taken as 0.1 eV. The transitions between bands are smeared by 0.1 eV, and their lifetimes, which would smooth peaks and dips, are left out.", "A reflectance is a flat surface's at normal incidence, and the colour is that of its mirror reflection in daylight. They and ε are means over polarisations. The film is free-standing and has that mean ε, and the sunlight is AM1.5G. The sphere is far smaller than the wavelength, and a value for a range is a mean over photon energy.", "The lowest plasmon is taken as the first energy at which ε₁ rises through zero with an ε₂ under 2, or under 5 if that zero is sharp. The strongest peak of energy loss can lie far higher. Over 8 eV ε₁ often grazes zero, so the plasmon can be many eV wide, and another zero could have counted. Its energy hasn't been tested against measurement."], "structure": {"cell": {"a": 3.087, "c": 16.644}, "sites": [["Rh", "1a", 0, 0, 0], ["Rh", "2g", 0, 0, 0.2068], ["Rh", "2g", 0, 0, 0.4134], ["In", "2h", 0.5, 0.5, 0.1029], ["In", "2h", 0.5, 0.5, 0.3078], ["Ga", "1d", 0.5, 0.5, 0.5]], "relaxed_in": "r²SCAN", "starting_structure": "a calculated one from the Alexandria database"}, "values": {"unscreened_plasma_energy_of_free_electrons_eV": 4.83, "least_unscreened_plasma_energy_over_polarisations_eV": 4.74, "polarisation_of_plasmon_and_onset": "none, as they are those of the mean ε", "lowest_plasmon_eV": 13.41, "interband_onset_eV": null, "reflectance_percent": {"450 nm": 45, "550 nm": 47, "633 nm": 49, "650 nm": 50}, "permittivity_at_633_nm": {"ε1": 0.81, "ε2": 15}, "interband_ε2": {"0.5 eV": 53, "0.75 eV": 28, "1 eV": 22, "1.25 eV": 19, "1.5 eV": 17, "2 eV": 14, "3 eV": 11, "5 eV": 6.9}, "colour_CIELAB": {"L*": 74, "a*": 1, "b*": 2, "C*": 2}, "sunlight_absorbed_by_an_opaque_piece_percent": 45, "daylight_through_a_10_nm_film_percent": 31, "width_of_hyperbolic_range_eV": 0.0, "absorption_of_a_small_sphere_in_water_um2_per_um3": {"400 to 700 nm": 19, "700 to 1350 nm": 6.5}, "mean_interband_ε2_from_800_to_2500_nm": 25}, "ground_state": {"method": "r²SCAN", "program": "dft", "energy_above_hull_meV_per_atom": 6, "magnetic_order": "none"}, "notes_on_the_results": {"notes": ["The free electrons' plasma energy is 4.83 eV (4.7 across c and 5.0 along c). The mean ε₁ first rises through zero at 1.81 eV, but with an ε₂ of 15 that is too damped to count as a plasmon. The lowest zero that is sharp, or has little loss, is the plasmon at 13.41 eV.", "Up to 8 eV, the mean ε₂ of the transitions between bands has a local peak of 11 at 6.7 eV. It is already over 1 at 0.3 eV, the lowest energy that is looked at, so no onset is given. A clear window, in which it stays under 1 just above the plasmon, is looked for only where the plasmon lies under 5 eV.", "At 633 nm, by axis, ε is 3.0 + 17i across c and −3.5 + 9.9i along c. Depending on the polarisation, it reflects 48% across c and 51% along c, a contrast of 3 points.", "Between 0.5 and 5 eV, a small sphere of it in water absorbs with its most prominent peak at 3.88 eV, where its cross-section for each volume is 46 μm² per μm³ and ε is 0.58 + 6.2i. The sphere's plasmon needs ε₁ near −3.5 and a small ε₂.", "From 1.01 eV to 2.92 eV, ε₁ is negative for one polarisation and positive for another, and that is the widest of several such stretches. But to count as hyperbolic it has to be larger in size than ε₂ in both, and no such range is 0.05 eV wide. Within that stretch it comes nearest at 1.84 eV, where ε is 3.5 + 17i across c and −6.2 + 10i along c."]}, "run_times": {"this_property": ["r²SCAN single point with independent-particle optics (10 atoms, 392 k-points, 150 bands, k·p interpolation between the k-points): 2.0 min on 4 vCPUs (AMD EPYC)."]}}